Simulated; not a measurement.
{"formula": "Ca3Fe4Ge4", "space_group": "I-43m", "property": "magnetocrystalline anisotropy and orbital moments", "method": {"name": "r²SCAN with spin–orbit coupling, by second variation with a local stand-in for r²SCAN's exchange–correlation kernel in the spins' response", "program": "dft", "known_error": "We haven't tested its orbital moments against measurements."}, "notes": ["Orbital moments are means over a site's atoms, within atomic spheres, in second variation, and positive where parallel to the atom's spin.", "The finest k-mesh has 125 points, with 225 empty bands and a smearing of 0.1 eV.", "The remaining notes are on the crystal's structure and ground state.", "r²SCAN puts the magnetic metals Cr, Fe and Co too low in energy beside many of their compounds, so one that has been made can seem unstable, most of all where that element is among its competing phases.", "r²SCAN can give a metal moments that are too large, or that the real one lacks, and can choose the wrong order."], "caution": "The crystal's structure or ground state is in some doubt; see the notes after the results.", "values": {"anisotropy_constant_MJ_per_m3": null, "orbital_moments_μB": {"spins along a": {"Fe": 0.057}}}, "structure": {"cell": {"a": 7.477}, "sites": [["Ca", "6b", 0, 0.5, 0.5], ["Fe", "8c", 0.119, 0.119, 0.119], ["Ge", "8c", 0.3033, 0.3033, 0.3033]], "relaxed_in": "r²SCAN", "starting_structure": "a calculated one from the Alexandria database"}, "ground_state": {"method": "r²SCAN", "program": "dft", "energy_above_hull_meV_per_atom": 99, "magnetic_order": "antiferromagnetic", "kind_of_order_is_decided_in_this_method": false}, "notes_on_the_results": {"notes": ["In the calculated order, spins are parallel out to 2.52 Å, and opposed in all of the Fe–Fe pairs at 4.65 Å and in none at 5.97 Å. The real crystal's pattern can be another.", "Spin–orbit coupling is added to the collinear state by second variation. In r²SCAN the spin moments within atomic spheres are Fe ±2.65 μB.", "The crystal and its order are cubic, so to second order in the coupling no direction is favoured. The fourth-order constant that is left isn't calculated. In a metal it is usually some hundredths of a MJ/m³, but can be much more where an atom has a large orbital moment.", "The remaining notes are on the crystal's structure and ground state.", "The magnetic order is undecided, since the lowest states are too close to rank with confidence."]}, "run_times": {"this_property": ["r²SCAN single point with force-theorem magnetic anisotropy (22 atoms, 5×5×5 k-mesh, spin-polarised): 89 s on 16 vCPUs (AMD EPYC)."]}}